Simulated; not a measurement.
{"formula": "K3Mg2CdH9", "space_group": "P-3m1", "property": "orbital make-up of the electronic states", "method": {"name": "r²SCAN, with Löwdin's projections of the states", "program": "our DFT code", "known_error": "In our tests on 61 crystals, our DFT code and VASP agreed within 0.05 eV on a centre and 1 point on a share nine times in ten, but another choice of orbitals often changes a share by 10 to 60% of itself, and typically moves a centre by 0.1 eV, or by 0.3 for an early metal's d and 0.7 for a metal's p."}, "notes": ["Our DFT code projects the states on free atoms' orbitals, made orthogonal by Löwdin's method, and our own script averages over energy, so counts and shares are approximate.", "A shell's centre is the mean energy of the middle 80% of its filled states, over all its element's atoms, and its marks are the means around their 10% and 90% points. Its count includes its share of the bonds, so a formally empty shell has one too.", "In our tests against measurement (in arXiv:1505.05245 and arXiv:2007.11150), r²SCAN put the d states of Zn and Cd 1.6 to 3.2 eV too high.", "Energies are from the valence-band top, and states are counted down to −12 eV, or −17 for K 3p and Cd 4d. A shell may have gaps between its marks, so its centre is a mean and needn't be a level. Weight in a distant band can pull a mark far out, and the centre too.", "The shares of the highest filled and the lowest empty state are means over any states that are degenerate with them. Those within 0.3 eV can differ, since a flatter band nearby can outweigh that state.", "The remaining notes are on the crystal's structure and ground state.", "The gap in r²SCAN is typically 20 to 30% too narrow, by our tests."], "caution": "Some of these results are doubtful; see the notes after them.", "values": {"filled_shells": {"K 3p": {"electrons_per_atom": 6.0, "centre_eV": -13.43, "lower_mark_eV": -13.5, "upper_mark_eV": -13.3}, "Cd 4d": {"electrons_per_atom": 10.0, "centre_eV": -7.91, "lower_mark_eV": -8.2, "upper_mark_eV": -7.7}, "H 1s": {"electrons_per_atom": 1.6, "centre_eV": -2.5, "lower_mark_eV": -4.8, "upper_mark_eV": -0.7}}, "shares_within_0.3_eV_of_the_valence_band_top_percent": {"H 1s": 92, "Cd 4d": 5, "the rest": 3}, "shares_within_0.3_eV_of_the_conduction_band_bottom_percent": {"H 1s": 6, "the rest": 94}, "shares_of_the_highest_filled_state_percent": {"H 1s": 93, "Cd 4d": 5, "the rest": 2}, "shares_of_the_lowest_empty_state_percent": {"H 1s": 2, "the rest": 98}}, "structure": {"cell": {"a": 5.697, "c": 6.979}, "sites": [["K", "1a", 0, 0, 0], ["K", "2d", "1/3", "2/3", 0.3363], ["Mg", "2d", "1/3", "2/3", 0.8386], ["Cd", "1b", 0, 0, 0.5], ["H", "3e", 0.5, 0, 0], ["H", "6i", 0.169, 0.831, 0.6704]], "relaxed_in": "r²SCAN", "starting_structure": "a calculated one from the Alexandria database"}, "ground_state": {"method": "r²SCAN", "program": "our DFT code", "energy_above_hull_meV_per_atom": 28, "magnetic_order": "none"}, "notes_on_the_results": {"notes": ["The highest energy at which K 3p holds most of the states is −13.27 eV, and the next band begins 5.05 eV above that.", "The rest of the states lies in shells that aren't named, such as most elements' outer s, or in no orbital, as between the atoms. At the conduction-band bottom it is so large that the named shells are a poor description. Most metals' empty p shells aren't projected on, so their neighbours' counts and shares take in part of that weight."]}, "run_times": {"this_property": ["Our DFT code, r²SCAN single point with density of states (15 atoms, 100 k-points, 968-point k-mesh for the density of states): 14 s on 16 vCPUs (Intel Xeon)."]}}